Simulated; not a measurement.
{"material": "amorphous SiO₂/largely crystalline HfO₂ with an oxide layer of 75% Ca and 25% In", "family": "dipole layers between amorphous silica and largely crystalline hafnia", "design": {"dopant": "In", "codopant": "Ca", "share": 75}, "added_cations_1e14_per_cm2": {"Ca": 5.44, "In": 1.81}, "method": "Learned potentials made this structure. NEP89 quenched the two films, and PET-MAD relaxed them, and then, with every mass set to 25 u, melted the middle of the stack at 5000 K, held it at 3200 K for 4.5 ps, cooled it to 1400 K in 9 ps and then to 100 K, and relaxed it. r²SCAN at 500 eV (PAW, Γ point, dipole correction) then relaxed it for up to 12 steps, towards 0.12 eV/Å. Atoms tagged 0 stayed where the potentials put them, and those tagged 2 moved as one body. The undoped stacks' and crystalline oxides' values were calculated beforehand in the DFT code, with the same PAW files. A threshold shift is the vacuum step of a blank, which is the same stack with a layer of HfO₂, less this stack's.", "check_against_measurements": "This method missed its check: for six elements, differences between mean shifts were 0.32 V off, where 0.25 was allowed and predicting no change gives 0.44. That supports a large change's direction, and not its size. The other quantities are unchecked. No measured shift was compared for Ca. No measured shift was compared for In.", "limits": "There is no silicon channel, gate metal or fixed charge, and the layer was put at the interface by hand. The potentials have no explicit long-range electrostatics. PET-MAD's energies favour large dipoles more than r²SCAN's do, so it probably exaggerates differences between layers. The slab's free faces can set its gap. The melt's height is fixed by an assumed volume for each oxide, which the added thickness mostly repeats.", "note": "This is one small glass. Its step scatters from glass to glass by 0.6 to 1.2 V, depending on the layer, so only the mean of many is a prediction. A state's shares are as the DFT code divides it among the atoms, and another division would give other shares.", "zero_of_the_shifts": "The blank only adds HfO₂ to HfO₂, which should shift nothing, yet its vacuum step lies 0.26 ± 0.05 V from that of the stack with no layer, for an unknown cause. So the zero of these shifts is unsure by about that much, and those from the blank were mostly more negative than the measured ones.", "threshold_shift_of_all_cells_V": {"mean": -0.703, "standard_error": 0.071, "cells": 127, "mean_from_the_stack_with_no_layer": -0.442}, "r2SCAN": {"vacuum_step_hafnia_less_silica_eV": -0.122, "slab_gap_eV": 2.731, "highest_filled_state_shares": {"O": 0.94, "Si": 0.0, "Hf": 0.04, "Ca": 0.02, "In": 0.0}, "lowest_empty_state_shares": {"O": 0.53, "Si": 0.02, "Hf": 0.03, "Ca": 0.05, "In": 0.37}, "threshold_shift_V": -1.244, "largest_force_left_eV_per_angstrom": 1.001, "dopants": {"Ca": {"effective_coordination_number": 4.68, "oxygen_bond_angstrom": 2.344, "share_of_its_oxygens_on_Si": 0.35, "share_of_its_oxygens_on_Hf": 0.6}, "In": {"effective_coordination_number": 3.99, "oxygen_bond_angstrom": 2.071, "share_of_its_oxygens_on_Si": 0.43, "share_of_its_oxygens_on_Hf": 0.57}}, "Si_O_Si_bridges": 44, "oxygens_on_one_Si": 8, "O_O_bonds": 0}, "structure_from_the_learned_potentials": {"cell_angstrom": [10.5, 10.5, 29.0], "elements": "O O O O O Si Si O Si Si Si Si O O O O O O Si O O O Si O Si Si O Si Si O O O O O O Si O O O O Si O O O O Si Si Si O O O Si Si Si O O O O O O O Si O O O Si O O Si Si O O Hf O O O Hf Hf O O O O Hf O O Hf O O Hf O Hf O O O Hf O O O O O Hf Hf O O O O O O O Hf O O O O O O O Hf Hf Hf Hf O O O O O Hf O O Hf Hf O O Hf Hf O O Hf Hf O Hf Hf O O Ca Ca O O O O O O O Ca Ca In O O Ca Ca In", "tags": "00011101110100101100001110110011101000110001010010101100001001111000111112211211212111211122221112222112222221121112112221112222221211211211122111111111111111111", "positions_angstrom": [[0.65, 7.372, 8.813], [7.923, 1.244, 9.042], [8.606, 9.774, 6.029], [2.633, 2.338, 13.469], [3.33, 9.356, 10.239], [7.201, 7.357, 10.092], [7.054, 9.508, 6.472], [6.722, 6.384, 11.335], [8.21, 2.894, 9.437], [5.339, 5.811, 12.096], [3.577, 5.791, 7.404], [4.897, 9.584, 10.685], [9.646, 9.429, 8.337], [1.666, 3.479, 5.477], [8.742, 7.95, 10.315], [0.365, 2.667, 7.575], [3.025, 3.296, 10.864], [5.946, 8.422, 10.207], [6.63, 6.561, 7.207], [2.725, 1.775, 7.098], [2.504, 6.864, 6.805], [7.392, 6.573, 8.652], [3.663, 2.27, 14.733], [2.158, 0.791, 11.492], [6.85, 3.142, 12.106], [6.426, 0.661, 8.779], [5.419, 0.442, 9.993], [0.01, 4.228, 11.282], [10.016, 9.482, 6.768], [9.395, 3.806, 5.704], [9.56, 3.496, 10.173], [9.944, 5.228, 12.401], [4.987, 9.831, 12.292], [0.58, 0.2, 6.586], [6.069, 1.719, 12.204], [1.262, 1.297, 7.588], [8.175, 3.65, 8.017], [7.003, 2.709, 5.778], [7.039, 3.326, 10.474], [3.987, 5.707, 11.173], [0.353, 3.848, 6.428], [1.536, 0.612, 9.017], [5.041, 6.431, 7.496], [4.779, 1.142, 14.311], [3.737, 4.37, 6.658], [10.385, 5.9, 13.895], [5.783, 1.675, 6.087], [3.136, 2.977, 6.093], [3.082, 9.343, 15.182], [4.432, 2.27, 5.36], [3.029, 1.616, 16.092], [7.929, 3.869, 6.431], [2.825, 4.881, 10.363], [1.925, 10.216, 10.306], [6.676, 9.743, 8.044], [6.801, 7.912, 6.302], [5.627, 1.62, 7.722], [6.175, 0.134, 5.645], [5.028, 6.811, 13.359], [0.434, 5.36, 7.045], [0.163, 8.031, 6.352], [10.132, 8.449, 9.539], [0.633, 9.243, 10.57], [5.806, 4.338, 12.598], [8.629, 6.358, 17.983], [0.928, 6.899, 7.258], [2.892, 5.455, 8.835], [7.207, 5.324, 6.32], [5.786, 0.491, 13.179], [2.198, 2.344, 11.916], [1.243, 5.078, 10.648], [9.252, 6.973, 14.234], [10.288, 2.387, 18.387], [1.566, 10.484, 21.627], [10.31, 8.089, 23.637], [6.825, 6.341, 19.985], [6.888, 7.627, 17.898], [3.313, 1.401, 22.11], [3.399, 6.676, 16.276], [10.331, 1.136, 20.002], [6.815, 0.031, 23.582], [5.065, 3.384, 17.911], [10.311, 6.649, 22.114], [6.84, 9.019, 19.489], [8.129, 3.085, 13.014], [8.502, 4.988, 19.497], [5.062, 7.764, 21.823], [3.194, 9.06, 19.688], [1.537, 10.178, 19.565], [1.448, 8.819, 17.725], [5.063, 9.237, 23.212], [8.574, 5.235, 21.628], [3.312, 0.031, 23.583], [8.559, 7.761, 21.826], [3.324, 2.275, 18.266], [3.244, 1.124, 19.96], [6.82, 3.791, 19.724], [6.809, 8.09, 23.64], [5.062, 2.515, 21.82], [6.814, 5.28, 23.582], [5.063, 3.986, 23.211], [1.587, 4.921, 19.495], [4.966, 0.824, 18.043], [10.315, 5.28, 23.587], [3.313, 5.282, 23.585], [3.313, 8.091, 23.638], [8.574, 10.484, 21.628], [1.565, 5.234, 21.628], [10.315, 0.029, 23.585], [10.265, 7.581, 18.375], [1.546, 3.498, 17.845], [8.563, 2.512, 21.825], [3.383, 6.355, 19.696], [8.669, 1.006, 18.064], [1.346, 6.228, 17.942], [1.562, 7.762, 21.827], [5.769, 5.903, 17.678], [3.135, 7.571, 18.042], [3.311, 6.652, 22.112], [6.81, 6.651, 22.114], [1.563, 9.236, 23.213], [4.905, 8.586, 17.943], [8.598, 3.512, 17.978], [10.342, 0.836, 15.471], [5.067, 10.488, 21.627], [10.314, 2.84, 23.635], [8.563, 9.235, 23.212], [6.811, 2.841, 23.636], [1.565, 2.512, 21.823], [1.565, 3.986, 23.212], [8.562, 10.144, 19.529], [3.315, 2.84, 23.637], [6.828, 1.009, 19.954], [5.193, 4.964, 19.402], [6.812, 1.402, 22.112], [10.302, 6.37, 20.006], [1.468, 0.971, 18.014], [8.566, 3.986, 23.212], [5.03, 10.022, 19.543], [6.862, 1.965, 16.287], [6.874, 2.238, 18.245], [10.314, 1.399, 22.111], [5.064, 5.237, 21.626], [3.325, 3.834, 19.637], [5.977, 4.211, 15.961], [5.102, 10.105, 16.079], [0.025, 4.612, 14.907], [1.464, 6.46, 13.937], [6.936, 10.221, 13.981], [10.344, 9.038, 19.826], [4.016, 3.778, 15.11], [10.344, 3.844, 19.776], [0.669, 2.914, 12.049], [8.292, 0.044, 15.984], [9.913, 2.647, 14.121], [1.566, 10.453, 16.06], [6.801, 8.446, 16.083], [8.788, 8.894, 17.821], [7.288, 7.889, 13.963], [1.988, 4.914, 15.954], [3.217, 7.451, 14.367]]}, "structure_after_r2SCAN": {"cell_angstrom": [10.5, 10.5, 29.0], "elements": "O O O O O Si Si O Si Si Si Si O O O O O O Si O O O Si O Si Si O Si Si O O O O O O Si O O O O Si O O O O Si Si Si O O O Si Si Si O O O O O O O Si O O O Si O O Si Si O O Hf O O O Hf Hf O O O O Hf O O Hf O O Hf O Hf O O O Hf O O O O O Hf Hf O O O O O O O Hf O O O O O O O Hf Hf Hf Hf O O O O O Hf O O Hf Hf O O Hf Hf O O Hf Hf O Hf Hf O O Ca Ca O O O O O O O Ca Ca In O O Ca Ca In", "tags": "00011101110100101100001110110011101000110001010010101100001001111000111112211211212111211122221112222112222221121112112221112222221211211211122111111111111111111", "positions_angstrom": [[0.65, 7.372, 8.813], [7.923, 1.244, 9.042], [8.606, 9.774, 6.029], [2.893, 2.201, 13.358], [3.311, 9.296, 10.151], [7.203, 7.318, 10.082], [7.054, 9.508, 6.472], [6.744, 6.265, 11.26], [8.3, 2.853, 9.43], [5.319, 5.673, 11.959], [3.577, 5.791, 7.404], [4.879, 9.508, 10.589], [9.646, 9.429, 8.337], [1.666, 3.479, 5.477], [8.735, 7.931, 10.318], [0.365, 2.667, 7.575], [3.004, 3.24, 10.79], [5.925, 8.339, 10.127], [6.63, 6.561, 7.207], [2.725, 1.775, 7.098], [2.504, 6.864, 6.805], [7.392, 6.573, 8.652], [3.976, 1.981, 14.55], [2.166, 0.72, 11.468], [6.854, 3.09, 12.175], [6.426, 0.661, 8.779], [5.382, 0.403, 9.947], [0.061, 4.077, 11.269], [10.016, 9.482, 6.768], [9.395, 3.806, 5.704], [9.732, 3.263, 10.113], [9.833, 5.036, 12.327], [5.043, 9.736, 12.17], [0.58, 0.2, 6.586], [6.563, 1.472, 12.095], [1.262, 1.297, 7.588], [8.175, 3.65, 8.017], [7.003, 2.709, 5.778], [7.299, 3.347, 10.602], [3.931, 5.721, 11.102], [0.353, 3.848, 6.428], [1.536, 0.612, 9.017], [5.041, 6.431, 7.496], [5.115, 0.9, 14.128], [3.737, 4.37, 6.658], [10.555, 5.77, 13.707], [5.783, 1.675, 6.087], [3.136, 2.977, 6.093], [3.213, 9.048, 14.772], [4.432, 2.27, 5.36], [3.296, 1.229, 15.813], [7.929, 3.869, 6.431], [2.794, 4.834, 10.337], [1.922, 10.174, 10.277], [6.676, 9.743, 8.044], [6.801, 7.912, 6.302], [5.627, 1.62, 7.722], [6.175, 0.134, 5.645], [5.144, 6.644, 13.233], [0.434, 5.36, 7.045], [0.163, 8.031, 6.352], [10.122, 8.438, 9.54], [0.618, 9.23, 10.566], [5.561, 4.108, 12.282], [8.902, 5.689, 17.608], [0.928, 6.899, 7.258], [2.892, 5.455, 8.835], [7.207, 5.324, 6.32], [6.076, 0.229, 13.001], [2.25, 2.273, 11.896], [1.215, 5.005, 10.61], [9.622, 7.019, 14.068], [10.576, 1.622, 17.902], [1.872, 9.706, 21.258], [10.616, 7.312, 23.268], [7.129, 5.601, 19.613], [7.17, 6.983, 17.544], [3.62, 0.623, 21.742], [3.536, 6.234, 15.896], [10.639, 0.374, 19.586], [7.121, -0.747, 23.213], [5.389, 2.73, 17.566], [10.618, 5.871, 21.745], [7.128, 8.306, 19.136], [7.724, 3.371, 13.518], [8.835, 4.264, 19.088], [5.368, 6.986, 21.454], [3.496, 8.336, 19.371], [1.823, 9.441, 19.212], [1.726, 8.146, 17.43], [5.369, 8.459, 22.843], [8.88, 4.458, 21.259], [3.619, -0.746, 23.214], [8.866, 6.984, 21.457], [3.651, 1.634, 17.966], [3.61, 0.372, 19.602], [7.179, 3.07, 19.307], [7.115, 7.312, 23.271], [5.368, 1.737, 21.451], [7.12, 4.502, 23.214], [5.369, 3.209, 22.842], [1.85, 4.176, 19.138], [5.31, 0.184, 17.65], [10.622, 4.503, 23.218], [3.619, 4.504, 23.216], [3.62, 7.314, 23.269], [8.88, 9.706, 21.259], [1.871, 4.456, 21.259], [10.621, -0.748, 23.216], [10.566, 6.884, 18.025], [1.859, 2.839, 17.486], [8.869, 1.735, 21.456], [3.721, 5.625, 19.356], [8.896, 0.31, 17.766], [1.674, 5.544, 17.636], [1.868, 6.984, 21.458], [6.021, 5.287, 17.314], [3.424, 6.916, 17.772], [3.617, 5.874, 21.744], [7.116, 5.873, 21.745], [1.869, 8.459, 22.844], [5.176, 7.963, 17.57], [8.927, 2.855, 17.444], [10.573, 0.804, 15.694], [5.374, 9.71, 21.258], [10.621, 2.062, 23.266], [8.869, 8.458, 22.844], [7.117, 2.063, 23.267], [1.872, 1.734, 21.454], [1.871, 3.208, 22.843], [8.862, 9.417, 19.193], [3.621, 2.062, 23.268], [7.09, 0.286, 19.596], [5.508, 4.281, 19.044], [7.118, 0.625, 21.743], [10.591, 5.606, 19.624], [1.872, 0.299, 17.713], [8.872, 3.208, 22.843], [5.317, 9.358, 19.174], [7.289, 1.318, 15.894], [7.15, 1.538, 17.881], [10.62, 0.621, 21.742], [5.37, 4.459, 21.257], [3.623, 3.12, 19.328], [6.45, 3.649, 15.626], [5.36, 9.509, 15.714], [0.138, 4.556, 14.808], [1.642, 6.111, 13.387], [7.163, 9.771, 13.677], [10.628, 8.279, 19.508], [4.389, 3.446, 14.97], [10.609, 3.079, 19.338], [0.738, 2.851, 12.151], [8.613, -0.643, 15.713], [9.551, 2.65, 14.568], [1.814, 10.161, 15.708], [7.084, 7.925, 15.765], [9.109, 8.226, 17.462], [7.49, 7.454, 13.653], [2.262, 4.384, 15.682], [3.263, 7.12, 14.099]]}, "run_times": ["melt and quench of 2 cells with the learned potential PET-MAD, 64 runs (161 atoms): 2,178 to 7,550 s each on 4 vCPUs (AMD EPYC, Intel Xeon).", "r²SCAN relaxation, 127 runs (161 atoms): 115 to 838 s each on 16 vCPUs (AMD EPYC, Intel Xeon).", "HSE06 single point, 4 runs (161 atoms): 594 to 730 s each on 16 vCPUs (AMD EPYC)."]}